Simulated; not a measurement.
{"formula": "BaTiO3", "space_group": "C222_1", "property": "band gap", "method": {"name": "HSE06, without phonons or spin–orbit coupling, but for the values that name the coupling", "program": "dft", "known_error": "In our tests on 25 oxides of early transition metals to which it gave 2 to 4 eV, HSE06 missed the measured gap, mostly an edge of absorption, by 0.4 eV on average, and was usually too wide."}, "notes": ["The remaining notes are on the crystal's structure and ground state.", "The crystal lies 6 meV per atom above another structure of this formula, a measured one (COD 9016624) in space group R3m.", "A real form can lie above another if it is made at high pressure or temperature. DFT can also misrank two forms, as r²SCAN puts rutile above anatase, and hcp Co above bcc."], "structure": {"cell": {"a": 5.764, "b": 9.914, "c": 13.987}, "sites": [["Ba", "4b", 0, 0.0009, 0.25], ["Ba", "8c", 0.0146, 0.3343, 0.0966], ["Ti", "4a", 0.0271, 0, 0], ["Ti", "8c", 0.0237, 0.3314, 0.8461], ["O", "4b", 0, 0.5208, 0.25], ["O", "8c", 0.0004, 0.1644, 0.9196], ["O", "8c", 0.2244, 0.2557, 0.7532], ["O", "8c", 0.2473, 0.0822, 0.0806], ["O", "8c", 0.2489, 0.0844, 0.4191]], "relaxed_in": "r²SCAN", "starting_structure": "a calculated one from the Materials Project"}, "values": {"band_gap_eV": 3.6, "gap_type": "direct", "valence_top_at": "Γ", "conduction_bottom_at": "Γ", "least_direct_gap_eV": 3.6, "band_gap_with_spin_orbit_eV": 3.6}, "measured": ["Measured on BaTiO3 (P4mm): band gap 3.2 eV (undoped).", "Measured on BaTiO3 (perovskite): band gap 3.2 eV (approximate, undoped).", "Measured on BaTiO3 (P4mm): band gap 3.3 eV (n-type).", "Measured on BaTiO3 (P4mm): smallest direct gap 3.05 eV (298 K, optical absorption).", "Measured on BaTiO3 (tetragonal, P4mm): smallest direct gap 3.13 eV (single crystal, 298 K, from k^2 extrapolation, optical absorption edge).", "Measured on BaTiO3 (tetragonal, P4mm): smallest direct gap 3.05 eV (single crystal, 298 K, from k^2 extrapolation, optical absorption edge)."], "ground_state": {"method": "r²SCAN", "program": "dft", "energy_above_hull_meV_per_atom": 6, "band_gap_eV": 2.51, "magnetic_order": "none"}, "notes_on_the_results": {"notes": ["Spin–orbit coupling doesn't change the gap in r²SCAN on this structure, and so is taken not to change HSE06's."]}, "run_times": {"this_property": ["HSE06 single point (30 atoms, 32 k-points): 43 s on 16 vCPUs (AMD EPYC).", "r²SCAN+SOC single point with band energies (30 atoms, 24 k-points, with a search for the band edges over many further k-points): 1.9 min on 16 vCPUs (AMD EPYC).", "Together these used 42 vCPU-minutes.", "Of these, the runs added for a study of the band edges with spin–orbit coupling (methods run: r²SCAN+SOC) used 30 vCPU-minutes.", "A calculation may also rest on runs that weren't added for it."]}}